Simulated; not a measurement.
{"formula": "BaCaGa4O8", "space_group": "Imm2", "property": "vacancy", "of": {"defect": "O vacancy", "site": ["O", "4c", 0.1925, 0, 0.5633], "charge": 0}, "method": {"name": "r²SCAN supercell, relaxed in a fixed cell", "program": "dft", "known_error": "In 25 pure metals the vacancy's energy was 0.3 eV from the measured one on average and up to 1.1 eV off, and O's in twelve oxides 0.8 eV and up to 1.9; no alloy or metallic compound was checked, and of magnetic compounds only two oxides, whose O vacancies were 0.3 and 0.9 eV too high."}, "notes": ["It is in a supercell of 84 atoms that repeats every 10.3 Å.", "In the compound the chemical potential of O is at most its element's, and wherever it is lower, the vacancy costs less by as much.", "Only the neutral defect was calculated, though in a crystal with a gap a charged one may cost less.", "An element's sites are numbered in the order in which the structure lists them.", "The remaining notes are on the crystal's structure and ground state.", "The gap in r²SCAN is typically 20 to 30% too narrow, by our tests."], "structure": {"cell": {"a": 8.235, "b": 9.185, "c": 5.159}, "sites": [["Ba", "2a", 0, 0, 0], ["Ca", "2b", 0, 0.5, 0.4207], ["Ga", "8e", 0.2084, 0.3325, 0.9495], ["O", "4c", 0.1925, 0, 0.5633], ["O", "4d", 0, 0.3262, 0.0786], ["O", "8e", 0.2047, 0.3345, 0.5918]], "relaxed_in": "r²SCAN", "starting_structure": "a measured one from the Crystallography Open Database"}, "values": {"formation_energy_with_its_atom_put_in_its_element_eV": 4.17, "the_same_with_no_atom_moved_eV": 4.82, "element_as": "O₂ molecules", "change_of_net_moment_muB": 0.0}, "ground_state": {"method": "r²SCAN", "program": "dft", "energy_above_hull_meV_per_atom": 0, "magnetic_order": "none"}, "notes_on_the_results": {"notes": ["Of the sites that DFT relaxed, the cheapest is O1.", "Relaxing moves the nearest atoms: 2 Ga by 0.23 Å inwards. The only distance that shortens by 0.4 Å or more, to under 3.6 Å, is Ga–Ga, from 3.08 to 2.57 Å.", "The crystal's gap in r²SCAN is 3.84 eV, and the vacancy leaves 2.0 electrons in it, about 1.0 eV above the valence band.", "A learned potential (PET-OMat) gave DFT its first guesses, and found no other low minimum by pushing the atoms around this vacancy. Also relaxed: O2, at the same energy (its largest move is Ga's 0.42 Å, its shortest new contact is Ga–Ga at 2.59 Å and its highest filled level lies about 1.1 eV above the valence band); O3, 0.15 eV higher (its largest move is Ga's 0.28 Å, its shortest new contact is Ga–Ga at 2.54 Å and its highest filled level lies about 1.0 eV above the valence band)."]}, "run_times": {"this_property": ["The learned potential PET-OMat, relaxations of a supercell with a vacancy (83 atoms, 3 defect positions): 67 s on 16 vCPUs (AMD EPYC).", "r²SCAN relaxation in a fixed cell, 5 runs (6 k-points): from 29 s (83 atoms, 5 steps) to 32 s (83 atoms, 6 steps) on 16 vCPUs, summing to 2.5 min.", "r²SCAN single point, 14 runs (83 atoms): from 16 s (6 k-points) to 41 s (6 k-points, spin-polarised) on 16 vCPUs (AMD EPYC), summing to 7.4 min.", "r²SCAN single point, 2 runs (14 atoms): 11 s (36 k-points) and 19 s (96 k-points) on 4 vCPUs (AMD EPYC).", "Together these used 3.0 vCPU-hours.", "Its runs, timed or not, include those on the perfect crystal, but not any shared ones behind its element's energy."]}}